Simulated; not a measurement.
{"formula": "Co2NiPt3", "space_group": "Cmmm", "property": "magnetic ground state among collinear orders", "method": {"name": "r²SCAN", "program": "dft", "known_error": "On metals of V to Ni other than oxides and halides in our tests, it told rightly whether a magnet has a net moment or is an antiferromagnet in 82 of 96, made strong magnets' net moments 14% too large on average, and gave moments to 13 of 22 that have no magnetic order. Its competing phases and elements may have used any of our builds. Put on one zero, their energies agreed within 0.13 meV per atom in nine of ten, but about one magnetic run in fifty ended in another state."}, "notes": ["The moments are spins alone, and a site's is that within a sphere whose radius is about 0.4 of its atom's shortest bond.", "A label such as Co1 counts that element's sites, in the structure's order.", "The values with spin–orbit coupling rest on a further run, with no atom moved and the spins started along c. All the others leave it out.", "Moments that are too large can reverse the polarisation's sign, as they do in iron.", "r²SCAN puts the magnetic metals Cr, Fe and Co too low in energy beside many of their compounds, so one that has been made can seem unstable, most of all where that element is among its competing phases.", "In our tests r²SCAN made most magnetic metals' net moments too large, a few by over half. A weak moment can be several times too large, and even a large one may not be real."], "caution": "Some of these results are doubtful; see the notes after them.", "values": {"magnetic_order": "ferromagnetic", "kind_of_order_is_decided_in_this_method": true, "net_moment_μB_per_formula_unit": 6.22, "magnetisation_T": 0.91, "site_moments_μB": {"Co1": 2.21, "Co2": 2.22, "Co3": 2.19, "Ni": 0.97, "Pt1": 0.4, "Pt2": 0.4}, "spin_polarisation_at_fermi_level_percent": -59, "with_spin_orbit": {"sizes_of_spin_moments_μB": {"Co": 2.19, "Ni": 0.94, "Pt": 0.39}, "net_spin_moment_μB_per_formula_unit": 6.13}, "without_it_on_the_same_k_points": {"sizes_of_spin_moments_μB": {"Co": 2.2, "Ni": 0.97, "Pt": 0.4}, "net_spin_moment_μB_per_formula_unit": 6.22}, "list_of_orders": [{"order": "parallel spins", "energy_meV_per_magnetic_atom": 0}, {"order": "spins opposed in none of the Co2–Ni pairs at 2.68 Å and half of the Co1–Co2 pairs at 3.67 Å", "energy_meV_per_magnetic_atom": 31}, {"order": "spins opposed in none of the Co2–Ni pairs at 2.68 Å and all of the Co1–Co2 pairs at 3.67 Å", "energy_meV_per_magnetic_atom": 39}, {"order": "spins opposed in all of the Co2–Ni pairs at 2.68 Å and all of the Co1–Co2 pairs at 3.67 Å (0.7 μB on Ni)", "energy_meV_per_magnetic_atom": 55}]}, "structure": {"cell": {"a": 3.806, "b": 11.413, "c": 7.337}, "sites": [["Co", "2a", 0, 0, 0], ["Co", "2d", 0, 0, 0.5], ["Co", "4i", 0, 0.3336, 0], ["Ni", "4j", 0, 0.3349, 0.5], ["Pt", "4l", 0, 0.5, 0.2499], ["Pt", "8n", 0, 0.167, 0.251]], "relaxed_in": "r²SCAN", "starting_structure": "a calculated one from the Alexandria database"}, "ground_state": {"method": "r²SCAN", "program": "dft", "energy_above_hull_meV_per_atom": 1}, "notes_on_the_results": {"notes": ["By their coarse meshes of k-points, the list's energies can be several meV off.", "The polarisation is averaged over about 0.1 eV, and is negative since it favours the minority spin.", "This is the lowest state found from 38 collinear starts. The list's distances and energies, per Co or Ni atom, are from rougher runs with fewer k-points, on the structure relaxed from parallel spins. With the two compared states relaxed and with the full k-points, the best other state lies 30 meV per Co or Ni atom higher. The list leaves out further states, from +55 up."]}}